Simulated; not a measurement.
{"formula": "ZrTi2Al2", "space_group": "P4/mbm", "property": "magnetic ground state among collinear orders", "method": {"name": "r²SCAN", "program": "dft", "known_error": "On metals with no moment on V to Ni or in an f shell in our tests, it told rightly whether a magnet has a net moment or is an antiferromagnet in 4 of 7, gave moments to 7 of 18 that have no magnetic order, and made weak magnets' moments several times too large. Its competing phases and elements may have used any of our builds. Put on one zero, their energies agreed within 0.13 meV per atom in nine of ten, but about one magnetic run in fifty ended in another state."}, "notes": ["The moments are spins alone, and a site's is that within a sphere whose radius is about 0.4 of its atom's shortest bond.", "r²SCAN can give a metal moments that are too large, or that the real one lacks, and can choose the wrong order."], "caution": "Some of these results are doubtful; see the notes after them.", "structure": {"cell": {"a": 7.496, "c": 3.207}, "sites": [["Zr", "2a", 0, 0, 0], ["Ti", "4h", 0.1751, 0.6751, 0.5], ["Al", "4g", 0.3783, 0.8783, 0]], "relaxed_in": "r²SCAN", "starting_structure": "a calculated one from the Alexandria database"}, "values": {"magnetic_order": "antiferromagnetic", "kind_of_order_is_decided_in_this_method": true, "net_moment_μB_per_formula_unit": 0.0, "site_moments_μB": {"Ti": [0.87, -0.87]}, "list_of_orders": [{"order": "the ground state's order (spins opposed in all of the Ti–Ti pairs at 3.18 Å and none at 3.72 Å)", "energy_meV_per_magnetic_atom": -35}, {"order": "spins opposed in all of the Ti–Ti pairs at 3.18 Å and all at 3.72 Å (0.7 μB on Ti)", "energy_meV_per_magnetic_atom": -15.6}, {"order": "parallel spins (no moment on Ti)", "energy_meV_per_magnetic_atom": 0}, {"order": "no moments", "energy_meV_per_magnetic_atom": 1.5}]}, "ground_state": {"method": "r²SCAN", "program": "dft", "energy_above_hull_meV_per_atom": 60}, "notes_on_the_results": {"notes": ["By their coarse meshes of k-points, the list's energies can be several meV off.", "Spins are opposed in all of the Ti–Ti pairs at 3.21 Å and in none at 3.71 Å.", "This is the lowest state found from nine collinear starts. The list's distances and energies, per Ti, are from rougher runs with fewer k-points, on the structure relaxed from parallel spins. With the two compared states relaxed and with the full k-points, this state lies 37 meV per Ti below parallel spins."]}}